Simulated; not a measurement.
{"material": "I4₁/amd MoB(001) on Fm-3m Ni(100)", "family": "joints between two conductors", "design": {"substrate": "Ni", "film": "MoB", "fit": 1}, "method": "One abrupt interface between two stoichiometric slabs in vacuum, at 0 K, with the film strained to the substrate. Each crystal was relaxed beforehand in r²SCAN+rVV10 in VASP. The learned potential PET-MAD ranked its faces and endings, and with D3 chose the arrangement, and but for a ferromagnet set the film's thinning and inner displacements and each slab's far face, which DFT holds as they are. r²SCAN+rVV10 in our DFT code (PAW, 480 eV, dipole correction) relaxed up to 6 Å on each side of the interface, and the same atoms of each slab alone, for up to three pairs of endings. The values are those of the pair with the highest work of separation less what its two cuts cost in the potential.", "check_against_measurements": {"summary": "The works were compared with published values for 30 pairs. The 6 pairs of solid elements, whose values rest on estimated surface energies, were 0.27 J/m² off (root mean square), but the 24 of a metal on a carbide, nitride or boride, mostly measured as liquid drops and then raised by 28% (the median by which the solid metals' calculated surface energies exceed their liquids' measured surface tensions), were 1.3 J/m² too high on average, and their differences hardly beat predicting none (1.15 against 1.26 J/m²). The work functions of 41 faces, nearly all of elements, were 0.31 eV off, and 0.11 eV too low on average. Works between other compounds, and the distance, are unchecked. About a fifth of the library was added after this comparison: most of its magnets, ordered alloys and semimetals, every crystal of over 24 atoms, and those with Pr, Nd or a noble gas.", "properties": {"work of separation": {"bar": "missed, with an error in a change of 1.18 J/m², against a bar of 0.45 and 1.44 for predicting no change", "least_change_taken_as_resolved": "1.45 J/m²"}, "contact potential": {"bar": "missed, with an error in a change of 0.41 eV, against a bar of 0.30 and 0.82 for predicting no change", "least_change_taken_as_resolved": "0.45 eV"}}}, "warnings": ["Nothing tests whether the two crystals would react, or whether this interface could be grown. Other faces, endings or oxygen contents can give very different values."], "substrate": {"formula": "Ni", "space_group": "Fm-3m", "lattice_lengths_A": [3.469, 3.469, 3.469], "face": "(100)", "cells_in_the_ending": 1, "outer_planes_before_relaxing": "Ni, Ni at 1.7 Å", "bare_work_function_eV": 5.06}, "film": {"formula": "MoB", "space_group": "I4_1/amd", "lattice_lengths_A": [3.115, 3.115, 16.951], "face": "(001)", "cells_in_the_ending": 1, "outer_planes_before_relaxing": "B, Mo at 0.7 Å, Mo at 2.5 Å", "bare_work_function_eV": 4.69}, "fit": "5 cells of MoB(001) on 8 of Ni(100), with [120] along [001], in 48.1 Å² and 116 atoms; the film is strained by −0.4% and −0.4% in the plane and +0.4% along its normal", "values": {"work_of_separation_J_per_m2": 5.19, "shortest_distance_across_A": 1.99, "contact_potential_eV": -0.38}, "standard_errors": {}, "definitions": {"work_of_separation_J_per_m2": "The energy to part the interface into two relaxed slabs, with the film still strained.", "shortest_distance_across_A": "The shortest distance between an atom of the substrate and one of the film.", "contact_potential_eV": "The film's work function less the substrate's, on the bare faces that join."}, "search": ["the learned potential PET-MAD, with D3's dispersion, relaxed 32 placings, and has a work of separation of 5.23 J/m² for this one", "MoB ends, before relaxing and in one cell of its face, in B, Mo at 0.7 Å, Mo at 2.5 Å", "in the search, ferromagnetic Ni kept its bulk's structure throughout"], "other_endings": [], "bonding": "shortest distance across 1.99 Å (B–Ni, the film's atom first); contacts within 1.17 times their covalent radii and 0.7 Å of both atoms' shortest: B–Ni 24.9 per nm² at 1.99–2.14 Å, Mo–Ni 16.6 per nm² at 2.49–2.64 Å", "structure": {"cell_A": [[4.906, 4.906, 0.0], [-4.906, 4.906, 0.0], [0.0, 0.0, 38.4]], "symbols": "Ni Ni Ni Ni Ni Ni Ni Ni Ni Ni Ni Ni Ni Ni Ni Ni Ni Ni Ni Ni Ni Ni Ni Ni Ni Ni Ni Ni Ni Ni Ni Ni Ni Ni Ni Ni Ni Ni Ni Ni Ni Ni Ni Ni Ni Ni Ni Ni Ni Ni Ni Ni Ni Ni Ni Ni B Mo Mo B B Mo Mo B B Mo Mo B B Mo Mo B B Mo Mo B B Mo Mo B B Mo Mo B B Mo Mo B B Mo Mo B B Mo Mo B B Mo Mo B B Mo Mo B B Mo Mo B B Mo Mo B B Mo Mo B", "substrate_atoms": 56, "positions_from_the_learned_potential_A": [[-2.45, 2.45, 7.55], [-1.23, 3.68, 9.29], [-2.45, 2.45, 11.02], [-1.23, 3.68, 12.76], [-2.45, 2.45, 14.49], [-1.23, 3.68, 16.23], [-2.45, 2.45, 17.96], [-2.45, 4.91, 7.55], [-1.23, 6.13, 9.29], [-2.45, 4.91, 11.02], [-1.23, 6.13, 12.76], [-2.45, 4.91, 14.49], [-1.23, 6.13, 16.23], [-2.45, 4.91, 17.96], [0.0, 0.0, 7.55], [1.23, 1.23, 9.29], [0.0, 0.0, 11.02], [1.23, 1.23, 12.76], [0.0, 0.0, 14.49], [1.23, 1.23, 16.23], [0.0, 0.0, 17.96], [0.0, 2.45, 7.55], [1.23, 3.68, 9.29], [0.0, 2.45, 11.02], [1.23, 3.68, 12.76], [0.0, 2.45, 14.49], [1.23, 3.68, 16.23], [0.0, 2.45, 17.96], [0.0, 4.91, 7.55], [1.23, 6.13, 9.29], [0.0, 4.91, 11.02], [1.23, 6.13, 12.76], [0.0, 4.91, 14.49], [1.23, 6.13, 16.23], [0.0, 4.91, 17.96], [0.0, 7.36, 7.55], [1.23, 8.59, 9.29], [0.0, 7.36, 11.02], [1.23, 8.59, 12.76], [0.0, 7.36, 14.49], [1.23, 8.59, 16.23], [0.0, 7.36, 17.96], [2.45, 2.45, 7.55], [3.68, 3.68, 9.29], [2.45, 2.45, 11.02], [3.68, 3.68, 12.76], [2.45, 2.45, 14.49], [3.68, 3.68, 16.23], [2.45, 2.45, 17.96], [2.45, 4.91, 7.55], [-1.23, 1.23, 9.29], [2.45, 4.91, 11.02], [-1.23, 1.23, 12.76], [2.45, 4.91, 14.49], [-1.23, 1.23, 16.23], [2.45, 4.91, 17.96], [-0.75, 7.62, 30.85], [0.23, 5.65, 30.52], [-0.75, 7.61, 28.61], [0.23, 5.65, 27.97], [0.72, 7.12, 26.9], [1.71, 5.16, 26.2], [0.72, 7.13, 24.42], [1.7, 5.16, 23.71], [1.21, 8.59, 22.67], [2.2, 6.63, 21.99], [1.21, 8.59, 20.06], [2.2, 6.59, 19.68], [2.2, 6.63, 30.85], [3.18, 4.67, 30.52], [2.2, 6.63, 28.61], [3.18, 4.67, 27.97], [3.67, 6.14, 26.9], [-0.26, 9.09, 26.2], [-1.24, 1.24, 24.42], [-0.26, 9.09, 23.72], [-0.75, 2.71, 22.69], [0.23, 0.75, 21.98], [-0.79, 2.73, 20.21], [0.22, 0.8, 19.68], [-1.73, 4.67, 30.85], [-0.75, 2.71, 30.52], [-1.73, 4.67, 28.61], [-0.75, 2.71, 27.97], [-0.26, 4.18, 26.9], [0.72, 2.22, 26.2], [-0.25, 4.18, 24.41], [0.73, 2.23, 23.71], [0.23, 5.65, 22.69], [1.21, 3.69, 21.92], [0.25, 5.69, 20.21], [1.22, 3.69, 19.29], [1.22, 3.69, 30.85], [-2.71, 6.63, 30.52], [1.22, 3.69, 28.61], [-2.71, 6.63, 27.97], [2.69, 3.2, 26.9], [-1.24, 6.14, 26.2], [2.68, 3.2, 24.41], [-1.24, 6.14, 23.73], [3.17, 4.67, 22.69], [-0.75, 7.61, 21.98], [3.22, 4.65, 20.22], [-0.8, 7.6, 19.67], [0.24, 0.75, 30.85], [1.21, 8.6, 30.52], [0.23, 0.74, 28.61], [1.21, 8.59, 27.97], [-3.2, 5.16, 26.9], [-2.22, 3.2, 26.2], [-3.2, 5.16, 24.42], [-2.22, 3.2, 23.72], [-2.71, 6.64, 22.69], [-1.73, 4.67, 21.99], [-2.73, 6.59, 20.21], [-1.69, 4.68, 19.69]], "relaxed_positions_A": [[-2.45, 2.45, 7.55], [-1.23, 3.68, 9.29], [-2.45, 2.45, 11.02], [-1.23, 3.68, 12.76], [-2.46, 2.44, 14.48], [-1.23, 3.68, 16.13], [-2.21, 2.73, 18.04], [-2.45, 4.91, 7.55], [-1.23, 6.13, 9.29], [-2.45, 4.91, 11.02], [-1.23, 6.13, 12.76], [-2.44, 4.9, 14.48], [-1.23, 6.13, 16.31], [-2.75, 5.15, 18.04], [0.0, 0.0, 7.55], [1.23, 1.23, 9.29], [0.0, 0.0, 11.02], [1.23, 1.23, 12.76], [0.0, 0.01, 14.48], [1.23, 1.22, 16.13], [-0.26, -0.28, 18.04], [0.0, 2.45, 7.55], [1.23, 3.68, 9.29], [0.0, 2.45, 11.02], [1.23, 3.68, 12.76], [-0.0, 2.46, 14.49], [1.22, 3.68, 16.28], [0.41, 2.12, 18.13], [0.0, 4.91, 7.55], [1.23, 6.13, 9.29], [0.0, 4.91, 11.02], [1.23, 6.13, 12.76], [0.0, 4.91, 14.49], [1.22, 6.14, 16.13], [-0.35, 4.49, 18.13], [0.0, 7.36, 7.55], [1.23, 8.59, 9.29], [0.0, 7.36, 11.02], [1.23, 8.59, 12.76], [-0.01, 7.36, 14.48], [1.23, 8.59, 16.22], [0.28, 7.12, 18.04], [2.45, 2.45, 7.55], [3.68, 3.68, 9.29], [2.45, 2.45, 11.02], [3.68, 3.68, 12.76], [2.45, 2.45, 14.49], [3.68, 3.68, 16.13], [2.79, 2.88, 18.13], [2.45, 4.91, 7.55], [-1.23, 1.23, 9.29], [2.45, 4.91, 11.02], [-1.23, 1.23, 12.76], [2.46, 4.9, 14.49], [-1.23, 1.23, 16.31], [2.03, 5.25, 18.13], [-0.74, 7.61, 30.88], [0.24, 5.65, 30.55], [-0.74, 7.61, 28.64], [0.24, 5.65, 28.01], [0.73, 7.12, 26.94], [1.71, 5.16, 26.23], [0.73, 7.12, 24.45], [1.71, 5.15, 23.74], [1.22, 8.59, 22.69], [2.21, 6.62, 22.01], [1.22, 8.59, 20.15], [2.2, 6.6, 19.66], [2.2, 6.63, 30.88], [3.18, 4.67, 30.55], [2.2, 6.63, 28.64], [3.18, 4.66, 28.01], [3.67, 6.14, 26.94], [-0.25, 9.08, 26.23], [-1.23, 1.23, 24.44], [-0.25, 9.08, 23.74], [-0.74, 2.7, 22.7], [0.23, 0.74, 22.01], [-0.77, 2.72, 20.23], [0.24, 0.76, 19.66], [-1.72, 4.67, 30.88], [-0.74, 2.7, 30.55], [-1.72, 4.66, 28.64], [-0.74, 2.7, 28.01], [-0.25, 4.17, 26.94], [0.73, 2.21, 26.23], [-0.25, 4.17, 24.45], [0.73, 2.22, 23.74], [0.24, 5.65, 22.71], [1.22, 3.68, 21.97], [0.25, 5.67, 20.25], [1.22, 3.68, 19.35], [1.22, 3.69, 30.88], [-2.71, 6.63, 30.55], [1.22, 3.68, 28.64], [-2.71, 6.63, 28.01], [2.69, 3.19, 26.94], [-1.23, 6.14, 26.23], [2.69, 3.2, 24.45], [-1.23, 6.14, 23.74], [3.18, 4.67, 22.7], [-0.75, 7.6, 22.01], [3.21, 4.64, 20.23], [-0.76, 7.61, 19.66], [0.24, 0.74, 30.88], [1.22, 8.59, 30.55], [0.24, 0.74, 28.64], [1.22, 8.59, 28.01], [-3.2, 5.16, 26.94], [-2.21, 3.19, 26.23], [-3.2, 5.16, 24.45], [-2.22, 3.2, 23.74], [-2.7, 6.63, 22.71], [-1.72, 4.67, 22.01], [-2.72, 6.6, 20.25], [-1.7, 4.67, 19.66]], "largest_force_eV_per_A": 0.067}, "run_times": ["structure search with the learned potential PET-MAD and D3 (116 atoms): 137 s on 16 vCPUs (AMD EPYC).", "r²SCAN+rVV10 relaxation of a slab in our DFT code (116 atoms): 2,453 s on 16 vCPUs (AMD EPYC).", "r²SCAN+rVV10 single point of a slab in our DFT code (116 atoms): 1,038 s on 60 vCPUs (AMD EPYC).", "r²SCAN+rVV10 relaxation of a slab in our DFT code, 2 runs (56 to 60 atoms): 50 s each on 16 vCPUs (AMD EPYC).", "r²SCAN+rVV10 single point of a slab in our DFT code, 2 runs (56 to 60 atoms): 38 to 72 s each on 16 vCPUs (AMD EPYC, Intel Xeon)."]}